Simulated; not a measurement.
{"formula": "AgAuAl2Te4", "space_group": "I-42m", "property": "infrared spectrum", "method": {"name": "r²SCAN+rVV10, from the harmonic vibrations at Γ and the Born charges, with the response to a field in r²SCAN", "program": "dft", "known_error": "In our tests of r²SCAN on 200 measured infrared and Raman lines of 41 crystals, half of the frequencies were within 1.6% and nine in ten within 7%, soft ones worst, but no intensity was compared with a measurement."}, "notes": ["By symmetry, the optical modes are 2A1 + 2B1, seen in Raman spectra alone; 4B2 + 6E, seen in both Raman and infrared spectra; and A2, seen in neither.", "Only a few kinds of bond are examined in naming a mode's motion, so it may also stretch others.", "The lines are at their harmonic, transverse frequencies. Stability away from Γ wasn't calculated. Intensities are areas, averaged over directions and for a mole of the formula as it's written. A relative one has the largest as 100, and is null where symmetry forbids the line. Brackets give the direction of the field that is absorbed. Only the main shares of the kinetic energy are given.", "The values leave out spin–orbit coupling.", "The remaining notes are on the crystal's structure and ground state.", "r²SCAN+rVV10 puts Cu's and Ag's filled d levels too high, so such a compound's gap is typically 0.6 to 1.1 eV too narrow, and can close.", "With spin–orbit coupling a gap in r²SCAN+rVV10 is usually too narrow, so it needn't be nearer the real one than the gap without."], "structure": {"cell": {"a": 6.105, "c": 12.846}, "sites": [["Ag", "2a", 0, 0, 0], ["Au", "2b", 0, 0, 0.5], ["Al", "4d", 0, 0.5, 0.25], ["Te", "8i", 0.2482, 0.2482, 0.3694]], "relaxed_in": "r²SCAN+rVV10", "starting_structure": "a calculated one from the Alexandria database"}, "values": {"infrared_active_lines": 10, "strongest_line_cm-1": 274, "its_intensity_km_per_mol": 1220, "total_intensity_km_per_mol": 1721, "highest_polar_longitudinal_frequency_cm-1": 351, "lines": [{"frequency_cm-1": 27, "symmetry": "E (⊥ c)", "relative_intensity": 0, "raman_active": true, "kinetic_energy": "Te 47%, Au 40%"}, {"frequency_cm-1": 30, "symmetry": "B2 (∥ c)", "relative_intensity": 0, "raman_active": true, "kinetic_energy": "Au 44%, Ag 29%, Te 27%"}, {"frequency_cm-1": 53, "symmetry": "E (⊥ c)", "relative_intensity": 0, "raman_active": true, "kinetic_energy": "Ag 45%, Te 34%, Au 18%"}, {"frequency_cm-1": 81, "symmetry": "B1", "relative_intensity": null, "raman_active": true, "kinetic_energy": "Te 81%, Al 19%"}, {"frequency_cm-1": 110, "symmetry": "B2 (∥ c)", "relative_intensity": 3, "raman_active": true, "kinetic_energy": "Ag 38%, Te 34%, Au 26%", "motion": "stretches Au–Te"}, {"frequency_cm-1": 123, "symmetry": "E (⊥ c)", "relative_intensity": 2, "raman_active": true, "kinetic_energy": "Te 78%, Au 18%", "motion": "stretches Au–Te"}, {"frequency_cm-1": 130, "symmetry": "A1", "relative_intensity": null, "raman_active": true, "kinetic_energy": "Te 100%"}, {"frequency_cm-1": 136, "symmetry": "E (⊥ c)", "relative_intensity": 4, "raman_active": true, "kinetic_energy": "Te 58%, Ag 40%"}, {"frequency_cm-1": 136, "symmetry": "A2", "relative_intensity": null, "raman_active": false, "kinetic_energy": "Te 100%"}, {"frequency_cm-1": 145, "symmetry": "A1", "relative_intensity": null, "raman_active": true, "kinetic_energy": "Te 100%"}, {"frequency_cm-1": 163, "symmetry": "B2 (∥ c)", "relative_intensity": 0, "raman_active": true, "kinetic_energy": "Te 72%, Ag 20%", "motion": "stretches Au–Te"}, {"frequency_cm-1": 270, "symmetry": "B1", "relative_intensity": null, "raman_active": true, "kinetic_energy": "Al 81%, Te 19%", "motion": "stretches Al–Te"}, {"frequency_cm-1": 274, "symmetry": "E (⊥ c)", "relative_intensity": 100, "raman_active": true, "kinetic_energy": "Al 82%, Te 18%", "motion": "stretches Al–Te"}, {"frequency_cm-1": 297, "symmetry": "E (⊥ c)", "relative_intensity": 1, "raman_active": true, "kinetic_energy": "Al 94%", "motion": "stretches Al–Te"}, {"frequency_cm-1": 339, "symmetry": "B2 (∥ c)", "relative_intensity": 30, "raman_active": true, "kinetic_energy": "Al 91%", "motion": "stretches Al–Te"}]}, "ground_state": {"method": "r²SCAN+rVV10", "program": "dft", "energy_above_hull_meV_per_atom": 53, "magnetic_order": "none"}, "notes_on_the_results": {"notes": ["The Born charges, as means over directions and each element's atoms, are 1.07 for Ag, 1.41 for Au, 2.44 for Al and −1.84 for Te. A line's dipole needn't follow from the mean Born charges, since their principal values run from −2.61 to −1.24 for Te."]}, "run_times": {"this_property": ["r²SCAN+rVV10 finite-difference Γ-point phonons with their ground state (8 atoms, 144 k-points): 1.9 min on 16 vCPUs (Intel Xeon).", "r²SCAN DFPT permittivity and Born charges with their ground state (8 atoms, 144 k-points, further k-points of its own for the field's response): 22 s on 16 vCPUs (AMD EPYC).", "Together these used 37 vCPU-minutes."]}}